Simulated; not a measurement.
{"formula": "LaV0.5Fe0.5O3", "space_group": "P2_1/c", "property": "random alloy", "of": {"alloy": "LaV1-xFexO3", "x": 0.5}, "method": {"name": "r²SCAN+U (U = 2.5 eV on Fe and 1 eV on V) on a special quasirandom cell of 80 atoms, at 0 K and without the entropy of mixing; the gap is HSE06's without spin–orbit coupling, from that cell's highest filled level to its lowest empty one", "program": "The DFT code, and icet 4.0 for the arrangement", "known_error": "In our tests on 44 magnetic insulators of 3d metals, HSE06 missed the measured gap, mostly an edge of absorption, by 0.7 eV on average, and was usually too wide."}, "notes": ["The gap is that of one small arrangement, whose outermost levels may lie on a few atoms, so it can differ in a larger cell.", "r²SCAN+U can choose the wrong magnetic order for an end member, or give one to a crystal that really has none.", "The distances are means over each shared site's 6 nearest atoms.", "V is spread evenly over 2 kinds of site, though real atoms may prefer one.", "The formation energy is relative to double hcp La, Fe's fitted energy, V's fitted energy and O₂'s fitted energy."], "caution": "Some of these results are doubtful; see the notes after them.", "structure": {"cell": {"a": 5.547, "b": 5.577, "c": 9.642, "beta": 125.14}, "sites": [["La", "4e", 0.244, 0.0343, 0.7504], [{"V": 0.5, "Fe": 0.5}, "2a", 0, 0, 0], [{"V": 0.5, "Fe": 0.5}, "2d", 0.5, 0, 0.5], ["O", "4e", 0.1748, 0.2136, 0.4604], ["O", "4e", 0.2411, 0.7115, 0.4588], ["O", "4e", 0.3287, 0.0156, 0.2529]], "relaxed_in": "r²SCAN+U", "starting_structure": "one between the relaxed LaVO3 and LaFeO3, both begun in the structure of LaVO3, which is a measured one from the Crystallography Open Database"}, "values": {"band_gap_eV": 2.15, "mixing_energy_meV_per_atom": 4.6, "interaction_parameter_eV_per_shared_site": 0.092, "formation_energy_eV_per_atom": -3.052, "net_spin_moment_μB_per_atom": 0.0, "mean_sizes_of_spin_moments_in_atomic_spheres_μB": {"Fe": 3.92, "V": 1.42}, "density_g_per_cm3": 6.54, "volume_Å3_per_atom": 12.2, "volume_above_vegards_law_percent": 0.1, "mean_nearest_neighbour_distances_Å": {"V–O": 2.01, "Fe–O": 2.02}}, "ground_state": {"method": "r²SCAN+U", "program": "dft", "energy_above_hull_meV_per_atom": 5}, "notes_on_the_results": {"notes": ["The cell's spins were started in the antiferromagnetic order that was found for LaFeO3, with its ions' orbitals filled as in the end members. No other start was tried, so a lower state may exist, and a real alloy's spins may be disordered. The mixing energy is taken from each end member's own lowest state, which for LaVO3 is antiferromagnetic.", "The structure is the supercell's average, in LaVO3's symmetry, and the atoms lie up to 0.05 Å from its sites. A learned potential took the relaxation's first steps, and DFT finished it.", "Another structure of this formula, one from the Materials Project in space group P2_1/c, lies 3 meV per atom above the crystal, which counts as a tie, and has nearly the same volume."]}, "run_times": {"this_property": ["r²SCAN+U single point, 28 runs: from 9 s (20 atoms, 36 k-points, light settings) to 75 s (20 atoms, 36 k-points, spin-polarised) on 4 vCPUs, summing to 15 min.", "r²SCAN+U single point, 24 runs (spin-polarised): from 8 s (20 atoms, 36 k-points, light settings) to 11 min (80 atoms, 48 k-points) on 16 vCPUs, summing to 18 min.", "r²SCAN+U search for the lowest filling of the orbitals, 4 runs (20 atoms, spin-polarised, light settings): from 29 s (12 k-points) to 5.2 min (18 k-points) on 4 vCPUs, summing to 9.4 min.", "r²SCAN+U relaxation, 4 runs (20 atoms, 36 k-points, spin-polarised): from 51 s (5 steps) to 4.1 min (14 steps) on 4 vCPUs (Intel Xeon), summing to 7.8 min.", "r²SCAN+U relaxation, 2 runs (20 atoms, 150 k-points, spin-polarised, 2 steps): 4 to 8 s each on one H100 GPU.", "r²SCAN+U relaxation, 5 runs (spin-polarised): from 13 s (20 atoms, 36 k-points, 5 steps) to 8.7 min (80 atoms, 12 k-points, 7 steps) on 16 vCPUs (AMD EPYC), summing to 9.9 min.", "r²SCAN+U single point with band energies, 5 runs (spin-polarised): from 28 s (20 atoms, 150 k-points, bands at 48 k-points) to 16 min (80 atoms, 48 k-points, bands at 79 k-points) on 16 vCPUs, summing to 29 min.", "r²SCAN+U single point with band energies, 2 runs (20 atoms, 150 k-points, spin-polarised): 47 s (bands at 30 k-points) and 94 s (bands at 52 k-points) on 4 vCPUs.", "The learned potential PET-OMat, first guess at the structure, which DFT may not use (20 atoms): 10 s on 4 vCPUs (AMD EPYC).", "The learned potential PET-OMat, relaxations of the shaken end members, with the choice of their supercell (80 atoms): 32 s on 4 vCPUs (Intel Xeon).", "icet and the learned potential PET-OMat, search for a special quasirandom structure, and its relaxation to start DFT from (80 atoms): 37 s on 4 vCPUs (Intel Xeon).", "HSE06 single point with band energies (80 atoms, 8 k-points, bands at 1 k-point, spin-polarised): 11 min on 32 vCPUs (AMD EPYC).", "Together these used 23 vCPU-hours and 13 s of an H100.", "Its runs, timed or not, include those on its pure end members."]}}